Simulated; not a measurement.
{"series": "Wet etching by HCl, with 3 further water molecules: Ge–OSiH₃, with OH or F on the centre", "what_changes": "the number of F groups on the centre", "about": "These values are gathered from the members' own records, and the series may have further members that aren't given here. A pair of members is compared in the methods that have both. The methods disagree on it if two put it in opposite orders, each by more than any stated margin, and it's otherwise too close to tell if one is within that margin. Signs are counted likewise. A percentage is null where the mean size is within the margin. Agreement between methods doesn't show that they're right.", "quantities": [{"quantity": "the free-energy barrier at 25 °C, in kJ/mol, as the largest rise from the separate reactants, their complex or an intermediate", "methods_and_checks": ["Each cluster is a free molecule, whose name gives the bond that breaks after a dash, or as atoms 1 and 2 of its SMILES, and one step's rate isn't a film's etch rate. The functionals' values are def2-TZVPD single points by PySCF 2.15.1, in SMD water unless another continuum is named, on B3LYP-D4's structures, which a learned potential proposed, and with B3LYP-D4's vibrations. Any CCSD(T) is Psi4 1.11's DLPNO, with MP2's correction to the basis limit and ωB97M-V's solvation. The separate reactants are the cluster alone, and the etchant with its waters, each at 1 mol/L but for water, which is pure. Every method's barrier is along the path whose top is the lowest found by ωB97M-V, though it may start from a minimum beside that path, and every method's highest free energy is on that same path, which needn't be the lowest by the other methods. These calculations missed their check against measurements. ωB97M-V's barriers are 13 kJ/mol (17%) off on average for molecules in water, and order 49 of 53 clearly different pairs rightly, but its differences are about as far off as the measured ones are large. Against films' etch rates it's 27 kJ/mol (30%) off for Si, Ge and their compounds, and 44 (54%) too low for metals' oxides. It orders only 24 of 35 clear pairs of films rightly, and wrongly makes nitride faster than silica in dilute HF, and Ge slower than Si in H₂O₂.", "The etchant's parts start together, and the cost of bringing them together from a dilute bath is left out."], "members": [{"member": "Ge(OH)₃–OSiH₃", "note": "Associative. Its zero leaves out the coming together of Cl⁻ and H₃O⁺ from a dilute bath, whose free energy is +22 kJ/mol by ωB97M-V at 1 mol/L, from three waters round each.", "ωB97M-V": 30.3, "PBE0-D3(BJ)": 35.5, "r²SCAN-D4": 35.0, "LC-ωPBE-D3(BJ)": 37.5, "CCSD(T)": 39.9, "ωB97M-V in C-PCM": 27.3}, {"member": "Ge(OH)₂F–OSiH₃", "note": "Associative. Its zero leaves out the coming together of Cl⁻ and H₃O⁺ from a dilute bath, whose free energy is +22 kJ/mol by ωB97M-V at 1 mol/L, from three waters round each.", "ωB97M-V": 26.5, "PBE0-D3(BJ)": 32.1, "r²SCAN-D4": 31.2, "LC-ωPBE-D3(BJ)": 32.9, "ωB97M-V in C-PCM": 24.7}, {"member": "Ge(OH)F₂–OSiH₃", "note": "Associative. Its zero leaves out the coming together of Cl⁻ and H₃O⁺ from a dilute bath, whose free energy is +22 kJ/mol by ωB97M-V at 1 mol/L, from three waters round each. Its record lists a doubt.", "ωB97M-V": 33.3, "PBE0-D3(BJ)": 33.5, "r²SCAN-D4": 34.3, "LC-ωPBE-D3(BJ)": 34.3, "ωB97M-V in C-PCM": 33.5}, {"member": "GeF₃–OSiH₃", "note": "Associative. Its zero leaves out the coming together of Cl⁻ and H₃O⁺ from a dilute bath, whose free energy is +22 kJ/mol by ωB97M-V at 1 mol/L, from three waters round each.", "ωB97M-V": 38.5, "PBE0-D3(BJ)": 32.1, "r²SCAN-D4": 35.1, "LC-ωPBE-D3(BJ)": 35.1, "ωB97M-V in C-PCM": 43.1}], "agreement": {"margin": 4.0, "all methods": {"on_each_member's_sign": {"agree": 4, "disagree": 0}, "on_each_pair's_order": {"agree": 0, "disagree": 0, "too_close_to_tell": 6}}, "PBE0-D3(BJ) against ωB97M-V": {"on_each_member's_sign": {"agree": 4, "disagree": 0}, "on_each_pair's_order": {"agree": 0, "disagree": 0, "too_close_to_tell": 6}, "mean_difference": 1.15, "mean_absolute_difference_as_percent_of_the_mean_size": 13.5, "mean_absolute_difference_in_changes_between_members_as_percent_of_their_mean_size": 105.1}, "r²SCAN-D4 against ωB97M-V": {"on_each_member's_sign": {"agree": 4, "disagree": 0}, "on_each_pair's_order": {"agree": 0, "disagree": 0, "too_close_to_tell": 6}, "mean_difference": 1.75, "mean_absolute_difference_as_percent_of_the_mean_size": 10.7, "mean_absolute_difference_in_changes_between_members_as_percent_of_their_mean_size": 71.8}, "LC-ωPBE-D3(BJ) against ωB97M-V": {"on_each_member's_sign": {"agree": 4, "disagree": 0}, "on_each_pair's_order": {"agree": 0, "disagree": 0, "too_close_to_tell": 6}, "mean_difference": 2.8, "mean_absolute_difference_as_percent_of_the_mean_size": 14.0, "mean_absolute_difference_in_changes_between_members_as_percent_of_their_mean_size": 95.4}, "ωB97M-V in C-PCM against ωB97M-V": {"on_each_member's_sign": {"agree": 4, "disagree": 0}, "on_each_pair's_order": {"agree": 4, "disagree": 0, "too_close_to_tell": 2}, "mean_difference": 0.0, "mean_absolute_difference_as_percent_of_the_mean_size": 7.5, "mean_absolute_difference_in_changes_between_members_as_percent_of_their_mean_size": 63.6}}}, {"quantity": "the path's highest free energy above the separate reactants at 25 °C, in kJ/mol", "methods_and_checks": ["Each cluster is a free molecule, whose name gives the bond that breaks after a dash, or as atoms 1 and 2 of its SMILES, and one step's rate isn't a film's etch rate. The functionals' values are def2-TZVPD single points by PySCF 2.15.1, in SMD water unless another continuum is named, on B3LYP-D4's structures, which a learned potential proposed, and with B3LYP-D4's vibrations. Any CCSD(T) is Psi4 1.11's DLPNO, with MP2's correction to the basis limit and ωB97M-V's solvation. The separate reactants are the cluster alone, and the etchant with its waters, each at 1 mol/L but for water, which is pure. Every method's barrier is along the path whose top is the lowest found by ωB97M-V, though it may start from a minimum beside that path, and every method's highest free energy is on that same path, which needn't be the lowest by the other methods. These calculations missed their check against measurements. ωB97M-V's barriers are 13 kJ/mol (17%) off on average for molecules in water, and order 49 of 53 clearly different pairs rightly, but its differences are about as far off as the measured ones are large. Against films' etch rates it's 27 kJ/mol (30%) off for Si, Ge and their compounds, and 44 (54%) too low for metals' oxides. It orders only 24 of 35 clear pairs of films rightly, and wrongly makes nitride faster than silica in dilute HF, and Ge slower than Si in H₂O₂.", "The etchant's parts start together, and the cost of bringing them together from a dilute bath is left out."], "members": [{"member": "Ge(OH)₃–OSiH₃", "ωB97M-V": 30.3, "PBE0-D3(BJ)": 35.5, "r²SCAN-D4": 35.0, "LC-ωPBE-D3(BJ)": 37.5, "CCSD(T)": 39.9, "ωB97M-V in C-PCM": 26.5}, {"member": "Ge(OH)₂F–OSiH₃", "ωB97M-V": 26.5, "PBE0-D3(BJ)": 32.1, "r²SCAN-D4": 30.0, "LC-ωPBE-D3(BJ)": 32.9, "ωB97M-V in C-PCM": 24.7}, {"member": "Ge(OH)F₂–OSiH₃", "ωB97M-V": 24.9, "PBE0-D3(BJ)": 24.6, "r²SCAN-D4": 21.9, "LC-ωPBE-D3(BJ)": 26.6, "ωB97M-V in C-PCM": 30.0}, {"member": "GeF₃–OSiH₃", "ωB97M-V": 26.6, "PBE0-D3(BJ)": 28.6, "r²SCAN-D4": 25.3, "LC-ωPBE-D3(BJ)": 27.7, "ωB97M-V in C-PCM": 31.0}], "agreement": {"margin": 4.0, "all methods": {"on_each_member's_sign": {"agree": 4, "disagree": 0}, "on_each_pair's_order": {"agree": 0, "disagree": 3, "too_close_to_tell": 3}}, "PBE0-D3(BJ) against ωB97M-V": {"on_each_member's_sign": {"agree": 4, "disagree": 0}, "on_each_pair's_order": {"agree": 1, "disagree": 0, "too_close_to_tell": 5}, "mean_difference": 3.13, "mean_absolute_difference_as_percent_of_the_mean_size": 12.1, "mean_absolute_difference_in_changes_between_members_as_percent_of_their_mean_size": null}, "r²SCAN-D4 against ωB97M-V": {"on_each_member's_sign": {"agree": 4, "disagree": 0}, "on_each_pair's_order": {"agree": 1, "disagree": 0, "too_close_to_tell": 5}, "mean_difference": 0.975, "mean_absolute_difference_as_percent_of_the_mean_size": 11.5, "mean_absolute_difference_in_changes_between_members_as_percent_of_their_mean_size": null}, "LC-ωPBE-D3(BJ) against ωB97M-V": {"on_each_member's_sign": {"agree": 4, "disagree": 0}, "on_each_pair's_order": {"agree": 1, "disagree": 0, "too_close_to_tell": 5}, "mean_difference": 4.1, "mean_absolute_difference_as_percent_of_the_mean_size": 15.1, "mean_absolute_difference_in_changes_between_members_as_percent_of_their_mean_size": null}, "ωB97M-V in C-PCM against ωB97M-V": {"on_each_member's_sign": {"agree": 4, "disagree": 0}, "on_each_pair's_order": {"agree": 0, "disagree": 0, "too_close_to_tell": 6}, "mean_difference": 0.975, "mean_absolute_difference_as_percent_of_the_mean_size": 13.9, "mean_absolute_difference_in_changes_between_members_as_percent_of_their_mean_size": null}}}, {"quantity": "the free energy of the whole reaction with the neutral reagent, between separate molecules with no explicit water at 25 °C, in kJ/mol", "methods_and_checks": ["Each cluster is a free molecule, whose name gives the bond that breaks after a dash, or as atoms 1 and 2 of its SMILES, and one step's rate isn't a film's etch rate. The functionals' values are def2-TZVPD single points by PySCF 2.15.1, in SMD water unless another continuum is named, on B3LYP-D4's structures, which a learned potential proposed, and with B3LYP-D4's vibrations. Any CCSD(T) is Psi4 1.11's DLPNO, with MP2's correction to the basis limit and ωB97M-V's solvation. The separate reactants are the cluster alone, and the etchant with its waters, each at 1 mol/L but for water, which is pure.", "Against eight measured equilibria, ωB97M-V's net reactions are 28 kJ/mol (109%) too favourable for the four in which HF replaces a borate's OH, and 6 (47%) off on average for the rest."], "members": [{"member": "Ge(OH)₃–OSiH₃", "ωB97M-V": -26.1, "PBE0-D3(BJ)": -31.1, "r²SCAN-D4": -28.1, "LC-ωPBE-D3(BJ)": -23.0, "CCSD(T)": -23.5, "ωB97M-V in C-PCM": -20.0}, {"member": "Ge(OH)₂F–OSiH₃", "ωB97M-V": -24.6, "PBE0-D3(BJ)": -29.5, "r²SCAN-D4": -27.4, "LC-ωPBE-D3(BJ)": -21.4, "CCSD(T)": -21.5, "ωB97M-V in C-PCM": -18.5}, {"member": "Ge(OH)F₂–OSiH₃", "ωB97M-V": -21.9, "PBE0-D3(BJ)": -26.3, "r²SCAN-D4": -24.3, "LC-ωPBE-D3(BJ)": -18.5, "CCSD(T)": -18.8, "ωB97M-V in C-PCM": -16.1}, {"member": "GeF₃–OSiH₃", "ωB97M-V": -17.3, "PBE0-D3(BJ)": -21.0, "r²SCAN-D4": -19.2, "LC-ωPBE-D3(BJ)": -13.8, "CCSD(T)": -13.7, "ωB97M-V in C-PCM": -13.1}], "agreement": {"margin": 4.0, "all methods": {"on_each_member's_sign": {"agree": 4, "disagree": 0}, "on_each_pair's_order": {"agree": 2, "disagree": 0, "too_close_to_tell": 4}}, "PBE0-D3(BJ) against ωB97M-V": {"on_each_member's_sign": {"agree": 4, "disagree": 0}, "on_each_pair's_order": {"agree": 4, "disagree": 0, "too_close_to_tell": 2}, "mean_difference": -4.5, "mean_absolute_difference_as_percent_of_the_mean_size": 20.0, "mean_absolute_difference_in_changes_between_members_as_percent_of_their_mean_size": 15.1}, "r²SCAN-D4 against ωB97M-V": {"on_each_member's_sign": {"agree": 4, "disagree": 0}, "on_each_pair's_order": {"agree": 3, "disagree": 0, "too_close_to_tell": 3}, "mean_difference": -2.27, "mean_absolute_difference_as_percent_of_the_mean_size": 10.1, "mean_absolute_difference_in_changes_between_members_as_percent_of_their_mean_size": 10.7}, "LC-ωPBE-D3(BJ) against ωB97M-V": {"on_each_member's_sign": {"agree": 4, "disagree": 0}, "on_each_pair's_order": {"agree": 4, "disagree": 0, "too_close_to_tell": 2}, "mean_difference": 3.3, "mean_absolute_difference_as_percent_of_the_mean_size": 14.7, "mean_absolute_difference_in_changes_between_members_as_percent_of_their_mean_size": 4.8}, "CCSD(T) against ωB97M-V": {"on_each_member's_sign": {"agree": 4, "disagree": 0}, "on_each_pair's_order": {"agree": 4, "disagree": 0, "too_close_to_tell": 2}, "mean_difference": 3.1, "mean_absolute_difference_as_percent_of_the_mean_size": 13.8, "mean_absolute_difference_in_changes_between_members_as_percent_of_their_mean_size": 10.3}, "ωB97M-V in C-PCM against ωB97M-V": {"on_each_member's_sign": {"agree": 4, "disagree": 0}, "on_each_pair's_order": {"agree": 2, "disagree": 0, "too_close_to_tell": 4}, "mean_difference": 5.55, "mean_absolute_difference_as_percent_of_the_mean_size": 24.7, "mean_absolute_difference_in_changes_between_members_as_percent_of_their_mean_size": 20.6}}}]}